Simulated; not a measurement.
{"formula": "NiTi2S4", "space_group": "C2/m", "property": "surface energy and work function", "of": {"face": "(1 0 0)", "termination": "half a plane of Ni, with 2 S at 1.38 Å beneath it as cut"}, "method": {"name": "r²SCAN on a slab", "program": "dft", "known_error": "In our r²SCAN tests on four faces of Fe and Ni, work functions were 0.25 to 1.0 eV too low, and Fe's mean surface energy matched measurement; other magnets' are untested."}, "notes": ["The slab was started in the crystal's magnetic order, and no other was tried at the face.", "The surface stress is rough: in our test on one face of a metal, it went from 0.8 to 1.9 N/m with the mesh and the thickness.", "The moments are sizes, for each element's outermost atoms, however deep those lie. Each is within a sphere whose radius is about 0.4 of its atom's shortest bond, so a change in that bond at the face changes the value by that alone.", "The cut leaves half of one plane on each side, and a face that ends in a whole plane can have very different values.", "The cut breaks 14.9 Ni–S (2.36 to 2.41 Å) and 5.0 Ni–Ti (2.92 Å) bonds per nm², for the two new faces together.", "The slab is bare and stoichiometric. A learned potential (PET-OMat) chose its cut and starting positions, from which r²SCAN relaxed it. A reconstruction may have been missed, and no other thickness was tried.", "The remaining notes are on the crystal's structure and ground state.", "The crystal lies 8 meV per atom above another structure of this formula, one built by analogy with a form of NiZr₂S₄, in space group Cm.", "A real form can lie above another if it is made at high pressure or temperature. DFT can also misrank two forms, as r²SCAN puts rutile above anatase, and hcp Co above bcc.", "Without a U, r²SCAN can turn an insulating sulfide or selenide with moments into a metal, as r²SCAN did GaV₄S₈ in our tests, though most such metals had no gap in HSE06 either.", "r²SCAN can give a metal moments that are too large, or that the real one lacks, and can choose the wrong order."], "values": {"surface_energy_J_per_m2": 0.53, "work_function_eV": 4.67, "tensile_surface_stress_averaged_over_directions_N_per_m": -0.9, "outer_atoms_move_out_from_slab_middle_A": {"Ni": -0.64}, "moment_within_spheres_of_topmost_atoms_μB": {"Ni": 0.19, "Ti": 0.21}, "their_moment_within_spheres_in_the_crystal_μB": {"Ni": 0.85, "Ti": 0.33}}, "structure": {"cell": {"a": 12.758, "b": 3.412, "c": 5.901, "beta": 117.48}, "sites": [["Ni", "2a", 0, 0, 0], ["Ti", "4i", 0.2575, 0, 0.2642], ["S", "4i", 0.1201, 0, 0.447], ["S", "4i", 0.3757, 0, 0.0382]], "relaxed_in": "r²SCAN", "starting_structure": "a calculated one from the Materials Project", "slab": {"atoms": 28, "thickness_A": 11.3, "surface_cell": {"a": 5.9, "b": 6.82, "gamma": 90.0}}}, "ground_state": {"method": "r²SCAN", "program": "dft", "energy_above_hull_meV_per_atom": 8, "magnetic_order": "ferrimagnetic"}, "notes_on_the_results": {"notes": ["Another cut of this face gives 0.58 J/m², as the mean of its two sides."]}, "run_times": {"this_property": ["The learned potential PET-OMat, first guess at the structure, which DFT may not use (7 atoms): 14 s on 4 vCPUs (AMD EPYC).", "The learned potential PET-OMat, screening and relaxations of candidate slabs, 3 runs (at most 96 atoms): from 32 s (1 face) to 3.5 min (16 faces) on 16 vCPUs, summing to 4.5 min.", "r²SCAN relaxation in a fixed cell, 4 runs (spin-polarised, cell with vacuum): from 31 s (14 atoms, 66 k-points, 6 steps) to 79 s (28 atoms, 42 k-points, 5 steps) on 16 vCPUs (AMD EPYC), summing to 3.6 min.", "r²SCAN single point, 8 runs (spin-polarised): from 43 s (14 atoms, 144 k-points, cell with vacuum) to 1.9 min (14 atoms, 960 k-points) on 16 vCPUs (AMD EPYC), summing to 8.7 min.", "Together these used 4.5 vCPU-hours.", "These runs were for 4 cuts of its faces together."]}}